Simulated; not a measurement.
{"material": "α-In₂Se₃-type In₂S₃ (fourfold side down) on α-In₂Se₃-type In₂S₃ (fourfold side up), antiparallel, with added electrons or holes", "series": ["α-In₂Se₃-type In₂S₃ (fourfold side down) on α-In₂Se₃-type In₂S₃ (fourfold side up), antiparallel: the density of added electrons changes"], "method": "Plane-wave PAW DFT in VASP, for free-standing layers, in r²SCAN+rVV10, rev-vdW-DF2, rev-vdW-DF2 with spin–orbit coupling and LDA at 380 eV and 24×24 k-points. Each method's structures were relaxed with no field or carriers, and their atoms are held, so only the electrons respond. Electrons are added, or for a negative density taken away, with Fermi–Dirac fillings at 300 K and a truncated Coulomb interaction. So their field is the same on both sides, as between two distant, equal gates. A point is null where that field would pull the electrons out into the vacuum. Energies are the electrons' free energies. There is no magnetism, and spin–orbit coupling only where it's named, though it can decide which valleys the carriers fill. VASP's BRMIX warning comes at the first mixing, since the runs start from neutral atoms. At +0.3 and +1×10¹³ electrons/cm² the carriers can fill light pockets, so all but the energies are from 42×42 k-points. Each layer's type of structure is assumed, and it may never have been made in that form. The FFT grids are set by hand, so that compared runs share them, and VASP warns wherever one is under its accurate size.", "definitions": "A stacking's letters are its planes' sites from the bottom, with capitals for the anions and a space between layers. Two layers are parallel if the sites run the same way from the first plane of each to its second. In the eclipsed stacking the facing anions lie over each other, and the hollow ones are a third and two thirds of the cell's long diagonal from it. The bridge lies midway between the hollows. The second hollow is the first's mirror image, with the opposite steps. The potential's step is the electrostatic potential in the vacuum above less that below, and so is positive where the dipole points up. With carriers, each side's sloping potential is carried on to the plane midway between the outermost atoms. Each list runs over the stated points.", "known_errors": ["Against measurements, r²SCAN+rVV10's mean absolute error, as a share of their mean, is 38% for the steps of MoS₂'s and WSe₂'s bilayers with up to 5×10¹² carriers/cm² (Deb et al., arXiv:2206.12215; 9 values, mostly too high; 82% in changes between like cases, with 8 of 13 the right way; mark missed). The marks are our own, and were set beforehand. In rev-vdW-DF2 with spin–orbit coupling the error is 52%, with 13 of those changes the right way. Those devices had one gate, where this calculation has two, and their authors warn that the probe underestimates the step under a gate.", "With the atoms held, the lattice's own response is missing."], "added_electrons_1e13_per_cm2": [-3, -1, -0.3, 0, 0.3, 1, 3], "first hollow (AcBbA BcCaB)": {"potential's_step_mV": {"r²SCAN+rVV10": [1.6, 4.5, 9.5, 19.6, 17.4, 13.2, 4.0], "LDA": [2.0, 3.2, 5.4, 9.2, 7.6, 4.3, -3.5]}, "carriers'_share_on_each_layer_from_the_bottom": {"r²SCAN+rVV10": [[0.51, 0.49], [0.54, 0.46], [0.59, 0.41], null, [0.47, 0.53], [0.48, 0.52], [0.48, 0.52]], "LDA": [[0.51, 0.49], [0.52, 0.48], [0.54, 0.46], null, [0.48, 0.52], [0.48, 0.52], [0.48, 0.52]]}, "Fermi_level_over_the_carriers'_band_edge_meV": {"r²SCAN+rVV10": [40.0, 69.0, 99.0, null, 21.0, 99.0, 285.0], "LDA": [39.0, 68.0, 99.0, null, 25.0, 109.0, 310.0]}}, "energies_meV_per_cell": {"the bridge over the first hollow (AcBbA BcCaB)": {"r²SCAN+rVV10": [19.83, 20.16, 20.19, 20.19, 20.21, 20.21, 19.96], "LDA": [20.17, 20.53, 20.57, 20.57, 20.57, 20.53, 20.14]}}, "r²SCAN+rVV10_structure_of_the_first_hollow": {"cell_A": [[3.3495, -1.9338, 0.0], [3.3495, 1.9338, 0.0], [0.0, 0.0, 30.0]], "fractional_positions": {"S": "0.0000 0.0000 0.2376; 0.3333 0.3333 0.3320; 0.0000 0.0000 0.4495; 0.3333 0.3333 0.5505; 0.6667 0.6667 0.6680; 0.3333 0.3333 0.7624", "In": "0.6667 0.6667 0.2777; 0.3333 0.3333 0.4114; 0.6667 0.6667 0.5886; 0.0000 0.0000 0.7223"}}, "run_times": ["r²SCAN+rVV10 relaxation in VASP, 2 runs (5 atoms): 184 to 215 s each on 8 vCPUs (AMD EPYC).", "r²SCAN+rVV10 relaxation in VASP, 2 runs (10 atoms): 574 to 808 s each on 16 vCPUs (AMD EPYC, Intel Xeon).", "r²SCAN+rVV10 single point with carriers in VASP, 16 runs (10 atoms): 233 to 1,067 s each on 32 vCPUs (AMD EPYC, Intel Xeon).", "rev-vdW-DF2 relaxation in VASP, 2 runs (5 to 10 atoms): 187 to 401 s each on 8 vCPUs (AMD EPYC).", "rev-vdW-DF2 relaxation in VASP (10 atoms): 1,409 s on 16 vCPUs (AMD EPYC).", "rev-vdW-DF2 single point with carriers in VASP, 16 runs (10 atoms): 81 to 489 s each on 32 vCPUs (AMD EPYC, Intel Xeon).", "rev-vdW-DF2 single point with carriers and spin–orbit coupling in VASP, 9 runs (10 atoms): 658 to 3,201 s each on 32 vCPUs (AMD EPYC, Intel Xeon).", "LDA relaxation in VASP, 2 runs (5 to 10 atoms): 60 to 228 s each on 8 vCPUs (AMD EPYC, Intel Xeon).", "LDA relaxation in VASP (10 atoms): 386 s on 16 vCPUs (AMD EPYC).", "LDA single point with carriers in VASP, 16 runs (10 atoms): 85 to 662 s each on 32 vCPUs (AMD EPYC, Intel Xeon)."]}